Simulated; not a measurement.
{"formula": "SrF2", "space_group": "P6_3/mmc", "property": "large polarons", "method": {"name": "r²SCAN, by Fröhlich's model and Feynman's solution of it, from the band masses, the Born charges and the vibrations at Γ", "program": "dft", "known_error": "In our tests on six simple semiconductors and halides, the electrons' coupling lay within 20% of the value that follows from measurements in five (listed by Devreese, arXiv:cond-mat/0004497) and was half of it in CuCl (whose measured phonon we took from memory), and holes, edges of d or f bands and compounds of Pb, Bi or Po weren't tested."}, "notes": ["The remaining notes are on the crystal's structure and ground state.", "A real form can lie above another if it is made at high pressure or temperature. DFT can also misrank two forms, as r²SCAN puts rutile above anatase, and hcp Co above bcc.", "The gap of a halide in r²SCAN is typically 25 to 35% too narrow, by our tests."], "caution": "Some of these results are doubtful; see the notes after them.", "values": {"electron_frohlich_coupling": null, "electron_polaron_binding_meV": null, "electron_polaron_mass_m_e": null, "hole_frohlich_coupling": null, "hole_polaron_binding_meV": null, "hole_polaron_mass_m_e": null, "mean_longitudinal_polar_phonon_meV": null}, "structure": {"cell": {"a": 4.125, "c": 5.694}, "sites": [["Sr", "2c", "1/3", "2/3", 0.25], ["F", "2a", 0, 0, 0], ["F", "2d", "1/3", "2/3", 0.75]], "relaxed_in": "r²SCAN", "starting_structure": "a calculated one from the Materials Project"}, "ground_state": {"method": "r²SCAN", "program": "dft", "energy_above_hull_meV_per_atom": 139, "magnetic_order": "none"}, "notes_on_the_results": {"notes": ["A vibration at Γ is imaginary, at 69i cm⁻¹, so the crystal would distort. That vibration's kinetic energy is 72% F and 28% Sr. The model can't be solved with that vibration. ε∞, which doesn't depend on the vibrations, is 2.41.", "The remaining notes are on the crystal's structure and ground state.", "The crystal lies 139 meV per atom above another structure of this formula, a measured one (COD 9009043) in space group Fm-3m."]}, "run_times": {"this_property": ["r²SCAN DFPT Γ-point phonons, permittivity and Born charges with their ground state (6 atoms, 144 k-points, further k-points of its own for the field's response): 16 s on 4 vCPUs (Intel Xeon).", "r²SCAN single point with band energies (6 atoms, 144 k-points, bands at 42 k-points): 4 s on 4 vCPUs (Intel Xeon).", "Together these used 80 vCPU-seconds."]}}